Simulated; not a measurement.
{"formula": "HfNiZn", "space_group": "P-62m", "property": "electric field gradients and quadrupole couplings", "method": {"name": "r²SCAN", "program": "our DFT code", "known_error": "In our tests on 74 crystals, 83 quadrupole couplings of various elements lay typically 10% from the measured ones, and within 25% four times in five, though small ones can be far off."}, "notes": ["The gradients are for atoms at rest. Vzz is the tensor's principal value of largest size. A coupling is the size of eQVzz/h, for the isotope's tabulated quadrupole moment Q (Stone, IAEA, INDC(NDS)-0833, 2021). A site's number counts its element's sites in the structure's order.", "Spin–orbit coupling is left out, which can move the gradients at and beside Hf. In our tests it moved some heavy elements' by next to nothing, and Bi's in Bi₂Se₃ by over half."], "caution": "Some of these results are doubtful; see the notes after them.", "values": {"sites": {"Hf": {"Vzz_1e21_V_per_m2": -8.05, "asymmetry": 0.72, "isotope": "177Hf", "quadrupole_coupling_size_MHz": 656, "highest_NQR_line_MHz": 133}, "Ni1": {"Vzz_1e21_V_per_m2": 0.99, "asymmetry": 0.0, "isotope": "61Ni", "quadrupole_coupling_size_MHz": 3.89, "highest_NQR_line_MHz": 1.95}, "Ni2": {"Vzz_1e21_V_per_m2": 6.05, "asymmetry": 0.0, "isotope": "61Ni", "quadrupole_coupling_size_MHz": 23.7, "highest_NQR_line_MHz": 11.8}, "Zn": {"Vzz_1e21_V_per_m2": 1.16, "asymmetry": 0.77, "Vzz_axis": "along c", "isotope": "67Zn", "quadrupole_coupling_size_MHz": 3.43, "highest_NQR_line_MHz": 0.944}}}, "structure": {"cell": {"a": 6.789, "c": 3.385}, "sites": [["Hf", "3f", 0.4057, 0, 0], ["Ni", "1a", 0, 0, 0], ["Ni", "2d", "1/3", "2/3", 0.5], ["Zn", "3g", 0.7422, 0, 0.5]], "relaxed_in": "r²SCAN", "starting_structure": "a calculated one from the Alexandria database"}, "ground_state": {"method": "r²SCAN", "program": "our DFT code", "energy_above_hull_meV_per_atom": 0, "magnetic_order": "none"}, "notes_on_the_results": {"notes": ["The gradient at Ni1 and Ni2 is less sure than the known error says. In our repeats of gradients over 0.3 × 10²¹ V/m² that passed our other checks, our DFT code's and VASP's sizes differed by over a quarter at 17 of 48 sites of Ni and 12 of 44 of Ir, against 4% of all others.", "At Hf, Ni1 and Ni2, a coarser mesh of k-points may change the gradient by up to a quarter, or by 0.04 × 10²¹ V/m² where it is small."]}, "run_times": {"this_property": ["Our DFT code, r²SCAN single point with electric field gradients (9 atoms, 3,456 k-points): 49 s on 16 vCPUs (AMD EPYC).", "Our DFT code, r²SCAN single point with electric field gradients (9 atoms, 1,900 k-points): 58 s on 4 vCPUs (AMD EPYC).", "Together these used 17 vCPU-minutes."]}}